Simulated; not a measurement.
{"formula": "VMo2CoP4", "space_group": "P-3m1", "property": "magnetic ground state among collinear orders", "method": {"name": "r²SCAN", "program": "dft", "known_error": "On metals of V to Ni other than oxides and halides in our tests, it told rightly whether a magnet has a net moment or is an antiferromagnet in 82 of 96, made strong magnets' net moments 14% too large on average, and gave moments to 13 of 22 that have no magnetic order. Its competing phases and elements may have used any of our builds. Put on one zero, their energies agreed within 0.13 meV per atom in nine of ten, but about one magnetic run in fifty ended in another state."}, "notes": ["The moments are spins alone, and a site's is that within a sphere whose radius is about 0.4 of its atom's shortest bond.", "r²SCAN puts the magnetic metals Cr, Fe and Co too low in energy beside many of their compounds, so one that has been made can seem unstable, most of all where that element is among its competing phases.", "Plain r²SCAN's moments in the antiferromagnetic metals that we tested were about right where the measured ones are large, but 1 to 2 μB too high where those are about 2 μB or less. Plain r²SCAN also gives moments, small or large, to many metals that have no magnetic order."], "caution": "Some of these results are doubtful; see the notes after them.", "structure": {"cell": {"a": 3.259, "c": 11.813}, "sites": [["V", "1a", 0, 0, 0], ["Mo", "2c", 0, 0, 0.2641], ["Co", "1b", 0, 0, 0.5], ["P", "2d", "1/3", "2/3", 0.1287], ["P", "2d", "1/3", "2/3", 0.3965]], "relaxed_in": "r²SCAN", "starting_structure": "a calculated one from the Open Quantum Materials Database"}, "values": {"magnetic_order": "antiferromagnetic", "kind_of_order_is_decided_in_this_method": true, "net_moment_μB_per_formula_unit": 0.0, "site_moments_μB": {"V": [0.87, -0.87], "Co": [0.13, -0.13]}, "list_of_orders": [{"order": "the ground state's order (spins opposed in 2/3 of the V–V pairs at 3.25 Å)", "energy_meV_per_magnetic_atom": -16.6}, {"order": "no moments", "energy_meV_per_magnetic_atom": 0}]}, "ground_state": {"method": "r²SCAN", "program": "dft", "energy_above_hull_meV_per_atom": 14}, "notes_on_the_results": {"notes": ["By their coarse meshes of k-points, the list's energies can be several meV off.", "Spins are opposed in 2/3 of the V–V pairs at 3.26 Å. The spins form alternating (100) layers, 2.8 Å apart.", "This is the lowest state found from six collinear starts. The list's distances and energies, per V, are from rougher runs with fewer k-points, on the structure relaxed from parallel spins. With the two compared states relaxed and with the full k-points, this state lies 25 meV per V below the state without moments."]}}